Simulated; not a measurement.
{"formula": "PbAl2Se2S2", "space_group": "Cccm", "property": "Bader charges", "method": {"name": "r²SCAN+rVV10, with Bader's analysis of the density", "program": "our DFT code", "known_error": "In our tests on over 100 crystals, our DFT code's and VASP's mean charges of an element differed by 0.01 e in the median, and by about 0.3 e at most, in perchlorates, where our DFT code's match a calculation with all the electrons."}, "notes": ["A Bader charge is not an oxidation state: in a salt it's usually smaller, and in an alloy it also counts how the atoms share the space.", "Our own script averages the atoms' charges, and gives any maximum of the density on a bond between two like atoms of a non-metal or metalloid to those atoms.", "The values leave out spin–orbit coupling.", "The remaining notes are on the crystal's structure and ground state.", "The gap in r²SCAN+rVV10 is typically 20 to 30% too narrow, by our tests.", "With spin–orbit coupling a gap in r²SCAN+rVV10 is usually too narrow, so it needn't be nearer the real one than the gap without."], "values": {"mean_charges_e": {"Pb": 1.15, "Al": 2.29, "Se": -1.38, "S": -1.49}, "mean_basin_volumes_Å3": {"Pb": 25.3, "Al": 5.6, "Se": 35.0, "S": 31.8}}, "structure": {"cell": {"a": 6.079, "b": 10.514, "c": 10.756}, "sites": [["Pb", "4a", 0, 0, 0.25], ["Al", "8l", 0.0076, 0.2624, 0], ["Se", "8k", 0.25, 0.25, 0.3312], ["S", "8l", 0.2301, 0.0873, 0]], "relaxed_in": "r²SCAN+rVV10", "starting_structure": "a calculated one, made by putting other elements into a structure from the Materials Project or the Crystallography Open Database and relaxing it with the learned potential PET-OMat"}, "ground_state": {"method": "r²SCAN+rVV10", "program": "our DFT code", "energy_above_hull_meV_per_atom": 17, "magnetic_order": "none"}, "run_times": {"this_property": ["Our DFT code, r²SCAN+rVV10 single point with Bader charges (14 atoms, 108 k-points): 50 s on 4 vCPUs (Intel Xeon)."]}}